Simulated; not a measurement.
{"formula": "Ti3PSe3", "space_group": "I4_132", "property": "Bader charges", "method": {"name": "r²SCAN, with Bader's analysis of the density", "program": "our DFT code", "known_error": "In our tests on over 100 crystals, our DFT code's and VASP's mean charges of an element differed by 0.01 e in the median, and by about 0.3 e at most, in perchlorates, where our DFT code's match a calculation with all the electrons."}, "notes": ["A Bader charge is not an oxidation state: in a salt it's usually smaller, and in an alloy it also counts how the atoms share the space.", "Our own script averages the atoms' charges, and gives any maximum of the density on a bond between two like atoms of a non-metal or metalloid to those atoms.", "Electrons between the atoms, as in an electride, count as an atom's unless the density has a maximum there."], "structure": {"cell": {"a": 10.186}, "sites": [["Ti", "24g", 0.125, 0.1128, 0.3628], ["P", "8a", 0.125, 0.125, 0.125], ["Se", "24h", 0.125, 0.3766, 0.8734]], "relaxed_in": "r²SCAN", "starting_structure": "a calculated one from the Alexandria database"}, "values": {"mean_charges_e": {"Ti": 1.59, "P": -1.74, "Se": -1.01}, "mean_basin_volumes_Å3": {"Ti": 9.9, "P": 21.6, "Se": 26.9}}, "ground_state": {"method": "r²SCAN", "program": "our DFT code", "energy_above_hull_meV_per_atom": 19, "magnetic_order": "none"}, "run_times": {"this_property": ["Our DFT code, r²SCAN single point with Bader charges (28 atoms, 6×6×6 k-mesh): 57 s on 16 vCPUs (Intel Xeon)."]}}